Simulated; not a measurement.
{"formula": "KCrAlH6", "space_group": "P-6m2", "property": "effective masses", "method": {"name": "r²SCAN without spin–orbit coupling or phonons, as the bare bands' conductivity masses, averaged over each edge's carriers at 300 K", "program": "The DFT code and BoltzTraP2 26.3.1", "known_error": "We have no test on magnets, whose masses depend strongly on the functional."}, "notes": ["A carrier's mass is the harmonic mean over directions.", "The distance to the next band is the least at one k-point, among the states within 0.1 eV of the edge.", "The moments are held in their order, which a real crystal may have lost at 300 K. Another order, even of nearly the same energy, can halve or double a heavy mass.", "Values are capped at 50 mₑ. A heavier mass is only rough, and the interpolation's noise can make it far too light.", "The remaining notes are on the crystal's structure and ground state.", "r²SCAN can choose the wrong magnetic order, or give one to a crystal that really has none."], "caution": "Some of these results are doubtful; see the notes after them.", "values": {"electron_mass_mₑ": 0.57, "electron_masses_by_direction_mₑ": {"in the ab plane": 0.38, "along c": "over 50"}, "electron_density_of_states_mass_mₑ": 1.7, "effective_density_of_conduction_states_at_300_K_per_cm3": 5.3e+19, "distance_to_the_next_conduction_band_of_its_spin_eV": 0.37, "hole_mass_mₑ": 0.59, "hole_masses_by_direction_mₑ": {"in the ab plane": 0.39, "along c": "over 50"}, "hole_density_of_states_mass_mₑ": 1.7, "effective_density_of_valence_states_at_300_K_per_cm3": 5.5e+19, "distance_to_the_next_valence_band_of_its_spin_eV": 1.04}, "structure": {"cell": {"a": 4.525, "c": 5.492}, "sites": [["K", "1a", 0, 0, 0], ["Cr", "1d", "1/3", "2/3", 0.5], ["Al", "1f", "2/3", "1/3", 0.5], ["H", "6n", 0.4892, 0.5108, 0.2899]], "relaxed_in": "r²SCAN", "starting_structure": "a calculated one from the Alexandria database"}, "ground_state": {"method": "r²SCAN", "program": "dft", "energy_above_hull_meV_per_atom": 27, "magnetic_order": "antiferromagnetic"}, "notes_on_the_results": {"notes": ["Electrons: 0.38 mₑ in the ab plane and 340 along c, with a harmonic mean of 0.57. Their density-of-states mass, with all bands and valleys, is 1.65 mₑ. At the edge's own wavevector, the next band of its spin lies 0.45 eV higher. Among the states within 0.1 eV of the edge, that vertical distance falls to about 0.37 eV.", "Holes: 0.39 mₑ in the ab plane and 420 along c, with a harmonic mean of 0.59. Their density-of-states mass, with all bands and valleys, is 1.68 mₑ. At the edge's own wavevector, the next band of its spin lies 1.16 eV lower. Among the states within 0.1 eV of the edge, that vertical distance falls to about 1.04 eV.", "The gap of these bands, 0.15 eV, is well under HSE06's, 1.26, but HSE06 can overstate the gaps of such compounds, so either may be the nearer.", "The real crystal may be a metal, without these band edges.", "The magnetic cell is twice as large as the crystal's primitive cell. That folds the bands, so the next band can be the same one, brought from another wavevector.", "The remaining notes are on the crystal's structure and ground state.", "Calculated moments can open a gap as narrow as this crystal's in one that is really a metal, as r²SCAN's do in TaSe₂, though a real gap may also be wider."]}, "run_times": {"this_property": ["r²SCAN single point with band energies, 6 runs (18 atoms, 256 k-points, spin-polarised): from 8 s (bands at 36 k-points) to 31 s (bands at 320 k-points) on 16 vCPUs (Intel Xeon), summing to 1.7 min.", "BoltzTraP2, band interpolation and Boltzmann transport (18 atoms, 6 bands, 157 irreducible k-points): 15 s on 4 vCPUs (AMD EPYC).", "Together these used 28 vCPU-minutes."]}}